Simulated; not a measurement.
{"formula": "RbCuCrTe2S", "space_group": "P2_1/m", "property": "magnetic ground state among collinear orders", "method": {"name": "r²SCAN+rVV10", "program": "dft", "known_error": "On metals of V to Ni other than oxides and halides in our tests, it told rightly whether a magnet has a net moment or is an antiferromagnet in 82 of 96, made strong magnets' net moments 14% too large on average, and gave moments to 13 of 22 that have no magnetic order. Its competing phases and elements may have used any of our builds. Put on one zero, their energies agreed within 0.13 meV per atom in nine of ten, but about one magnetic run in fifty ended in another state."}, "notes": ["The moments are spins alone, and a site's is that within a sphere whose radius is about 0.4 of its atom's shortest bond.", "A label such as Te1 counts that element's sites, in the structure's order.", "The values with spin–orbit coupling rest on a further run, with no atom moved and the spins started along c. All the others leave it out.", "The polarisation is averaged over about 0.1 eV.", "Moments that are too large can reverse the polarisation's sign, as they do in iron.", "In our tests, without rVV10, r²SCAN made most magnetic metals' net moments too large, a few by over half. A weak moment can be several times too large, and even a large one may not be real.", "Without a U, r²SCAN+rVV10 can turn an insulating sulfide or selenide with moments into a metal, as r²SCAN did GaV₄S₈ in our tests, though most such metals had no gap in HSE06 either."], "caution": "Some of these results are doubtful; see the notes after them.", "structure": {"cell": {"a": 8.851, "b": 3.745, "c": 10.206, "beta": 114.43}, "sites": [["Rb", "2e", 0.2317, 0.25, 0.2432], ["Cu", "2e", 0.4339, 0.25, 0.9042], ["Cr", "2e", 0.8492, 0.25, 0.3666], ["Te", "2e", 0.3822, 0.25, 0.6393], ["Te", "2e", 0.7522, 0.25, 0.0666], ["S", "2e", 0.9734, 0.25, 0.6224]], "relaxed_in": "r²SCAN+rVV10", "starting_structure": "a calculated one from the Open Quantum Materials Database"}, "values": {"magnetic_order": "ferromagnetic", "kind_of_order_is_decided_in_this_method": false, "net_moment_μB_per_formula_unit": 2.72, "magnetisation_T": 0.21, "site_moments_μB": {"Cr": 2.79, "Te1": -0.09, "Te2": -0.05, "S": -0.12}, "spin_polarisation_at_fermi_level_percent": 39, "with_spin_orbit": {"sizes_of_spin_moments_μB": {"Cr": 2.79}, "net_spin_moment_μB_per_formula_unit": 2.74}, "without_it_on_the_same_k_points": {"sizes_of_spin_moments_μB": {"Cr": 2.79}, "net_spin_moment_μB_per_formula_unit": 2.71}, "list_of_orders": [{"order": "parallel spins", "energy_meV_per_magnetic_atom": 0}, {"order": "spins opposed in none of the Cr–Cr pairs at 3.47 Å, none at 7.71 Å and all at 7.94 Å", "energy_meV_per_magnetic_atom": 1.7}, {"order": "spins opposed in none of the Cr–Cr pairs at 3.47 Å, all at 7.71 Å and none at 7.94 Å", "energy_meV_per_magnetic_atom": 7.6}, {"order": "spins opposed in all of the Cr–Cr pairs at 3.47 Å, none at 7.71 Å and none at 7.94 Å", "energy_meV_per_magnetic_atom": 12.4}]}, "ground_state": {"method": "r²SCAN+rVV10", "program": "dft", "energy_above_hull_meV_per_atom": 40}, "notes_on_the_results": {"notes": ["By their coarse meshes of k-points, the list's energies can be several meV off.", "The magnetic order is undecided, since the lowest states are too close to rank with confidence. One of them has opposed spins and no net moment, and the values are for another.", "This is the lowest state found from 11 collinear starts. The list's distances and energies, per Cr, are from rougher runs with fewer k-points, on the structure relaxed from parallel spins. With the full k-points, and relaxed only where that promised a gain, the best other state lies 1.2 meV per Cr higher. The list leaves out further states, from +13.0 up."]}}